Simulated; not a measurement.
{"formula": "NbAs", "space_group": "I4_1md", "property": "dilute substitutional solute", "of": {"solute": "Hf"}, "method": {"name": "r²SCAN supercell, relaxed in a fixed cell and corrected for its strain", "program": "our DFT code", "known_error": "In pure non-magnetic metals, plain r²SCAN missed 22 measured heats of solution by 0.13 eV on average and up to 0.5, 32 changes of volume by 0.6 Å³ and up to 3.8, with transition metals' the worst, and 18 bindings with a vacancy by 0.07 eV and up to 0.2, and all three heats at saturation were 0.3 to 0.7 eV too high; no compound was checked."}, "notes": ["One atom of Hf took the place of one of Nb or As in a supercell of 48 atoms that repeats every 9.8 Å, and the atoms were relaxed in the fixed cell. Each of two unlike sites was calculated.", "No site between the atoms was calculated. Each relaxation kept its starting symmetry, so a lower form with less would have been missed. Zero-point motion and the entropy of vibrations are left out."], "caution": "Some of these results are doubtful; see the notes after them.", "values": {"replaces": "Nb", "heat_of_solution_from_its_element_eV": -1.75, "chemical_potential_of_the_replaced_atom_for_that_heat_from_its_element_eV": -1.35, "heat_of_solution_at_saturation_eV": 0.32, "change_of_volume_Å3_per_solute_atom": 4.0}, "structure": {"cell": {"a": 3.458, "c": 11.763}, "sites": [["Nb", "4a", 0, 0, 0], ["As", "4a", 0, 0, 0.4178]], "relaxed_in": "r²SCAN", "starting_structure": "a measured one from the Crystallography Open Database"}, "ground_state": {"method": "r²SCAN", "program": "our DFT code", "energy_above_hull_meV_per_atom": 0, "magnetic_order": "none"}, "notes_on_the_results": {"notes": ["Its heat of solution on Nb is −1.75 eV, counted from hcp Hf (space group P6_3/mmc), so dissolving it gives off heat. That is for the growth of the host that favours the solute most, with a chemical potential, counted from the element at 0 K, of −1.35 eV for Nb, in equilibrium with solid NbAs₂ from the Materials Project. It would be 3.16 eV on As, in the growth that favours each. So those differences aren't site preferences. In a growth in which the host is poorest in Nb, the Hf prefers the site of Nb to that of As by 5.92 eV. In a growth in which the host is poorest in As, the Hf prefers the site of Nb to that of As by 3.90 eV. At saturation the heat on Nb is 0.32 eV, with chemical potentials, counted from the elements at 0 K, of −2.06 eV for Hf and −1.35 eV for Nb, in equilibrium with solid HfAs from the Materials Project. The higher that is, the less dissolves.", "Relaxing moves the nearest atoms: 6 As by 0.03 Å outwards on average. By the cell's stress and the host's bulk modulus, each atom of Hf would swell the crystal by 4.0 Å³, or 23% of a mean atom's volume. No moment was put on the solute.", "Only the neutral solute was calculated. The host's bands only touch or overlap slightly, so the real crystal may have a gap, and a charged solute may then cost less.", "The remaining notes are on the crystal's structure and ground state.", "Only estimates put some other structures of this formula higher, so one may still be lower. They rest partly on a stored DFT result in ABINIT's r²SCAN, shifted by a fit to the scale of our DFT code's r²SCAN, and partly on a structure that a learned potential relaxed, and DFT didn't.", "The ground state's bands, in r²SCAN, touch or overlap only slightly, and that functional can close a real gap."]}, "run_times": {"this_property": ["Choice of a supercell: 3 s on 16 vCPUs (AMD EPYC).", "Our DFT code, r²SCAN single point, 7 runs: from 20 s (4 atoms, 2,304 k-points) to 2.3 min (48 atoms, 192 k-points) on 16 vCPUs (AMD EPYC), summing to 7.9 min.", "Our DFT code, r²SCAN relaxation in a fixed cell, 4 runs (48 atoms, 3×3×3 k-mesh): from 42 s (4 steps) to 1.7 min (8 steps) on 16 vCPUs (AMD EPYC), summing to 3.9 min.", "Together these used 3.2 vCPU-hours.", "Its runs, timed or not, include those on the perfect crystal, but not any shared ones behind its elements' energies and its competing phases."]}}